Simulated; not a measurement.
{"formula": "La2MgTiO6", "space_group": "P2_1/c", "property": "formation and cohesive energy", "units": {"formation energy": "eV per atom", "cohesive energy": "eV per atom"}, "notes": ["The measured volume is a single paper's, mostly at room temperature, and other papers' can differ from it by 1 or 2%.", "These energies are for 0 K, without zero-point motion, and without spin–orbit coupling unless their method names it.", "The starting structure is a measured one from the Crystallography Open Database, with 20 atoms in the primitive cell.", "A method without structure_from relaxed the crystal itself. Its time sums all of its runs on this crystal, with any search of magnetic orders. A method with structure_from starts from that ground state, whose runs its time leaves out, and so does one with relaxed_again_from, which then relaxes the crystal by its own method. Runs on elements and free atoms, which many crystals share, are mostly left out too. Machines differ, so like runs' times can differ severalfold. K-points are counted before symmetry."], "calculated": {"the local density approximation": [{"method": "LDA", "program": "our DFT code", "notes": ["Its PAW files were made for PBE, and in tests two programs' LDA formation energies typically differed by 0.01 eV per atom, and by 0.02 in oxides."], "values": {"formation energy": -3.627}, "vCPU_hours": 0.14, "longest_run": "Our DFT code, LDA relaxation (20 atoms, 36 k-points, 7 steps): 71 s on 4 vCPUs (Intel Xeon)"}], "GGAs": [{"method": "BLYP", "program": "our DFT code", "values": {"formation energy": -3.389}, "vCPU_hours": 0.14, "longest_run": "Our DFT code, BLYP relaxation (20 atoms, 36 k-points, 10 steps): 43 s on 4 vCPUs (AMD EPYC)"}, {"method": "PBE", "program": "VASP 6.6.1", "values": {"formation energy": -3.255}}, {"method": "PBE", "program": "our DFT code", "values": {"formation energy": -3.249}, "vCPU_hours": 0.16, "longest_run": "Our DFT code, PBE relaxation (20 atoms, 36 k-points, 7 steps): 77 s on 4 vCPUs (Intel Xeon)"}, {"method": "PBEsol", "program": "our DFT code", "values": {"formation energy": -3.346}, "vCPU_hours": 0.18, "longest_run": "Our DFT code, PBEsol relaxation (20 atoms, 36 k-points, 6 steps): 68 s on 4 vCPUs (Intel Xeon)"}, {"method": "PBEsol", "program": "VASP 6.6.1", "values": {"formation energy": -3.356}}, {"method": "revPBE", "program": "our DFT code", "values": {"formation energy": -3.085}, "vCPU_hours": 0.11, "longest_run": "Our DFT code, revPBE relaxation (20 atoms, 36 k-points, 7 steps): 31 s on 4 vCPUs (AMD EPYC)"}, {"method": "RPBE", "program": "our DFT code", "values": {"formation energy": -3.068}, "vCPU_hours": 0.15, "longest_run": "Our DFT code, RPBE relaxation (20 atoms, 36 k-points, 7 steps): 75 s on 4 vCPUs (Intel Xeon)"}], "GGAs with dispersion forces": [{"method": "BEEF-vdW", "program": "VASP 6.6.1", "values": {"formation energy": -3.304}}, {"method": "optB86b-vdW", "program": "VASP 6.6.1", "values": {"formation energy": -3.491}}, {"method": "optB88-vdW", "program": "VASP 6.6.1", "values": {"formation energy": -3.584}}, {"method": "PBE+D3", "program": "our DFT code", "values": {"formation energy": -3.345}, "vCPU_hours": 0.14, "longest_run": "Our DFT code, PBE+D3 relaxation (20 atoms, 36 k-points, 7 steps): 36 s on 4 vCPUs (AMD EPYC)"}, {"method": "rev-vdW-DF2", "program": "VASP 6.6.1", "values": {"formation energy": -3.475}}, {"method": "revPBE+D3", "program": "our DFT code", "values": {"formation energy": -3.27}, "vCPU_hours": 0.13, "longest_run": "Our DFT code, revPBE+D3 relaxation (20 atoms, 36 k-points, 7 steps): 57 s on 4 vCPUs (Intel Xeon)"}, {"method": "rVV10", "program": "VASP 6.6.1", "values": {"formation energy": -3.495}}, {"method": "vdW-DF-cx", "program": "VASP 6.6.1", "values": {"formation energy": -3.433}}, {"method": "vdW-DF2", "program": "VASP 6.6.1", "values": {"formation energy": -3.621}}, {"method": "vdW-DF3-opt2", "program": "VASP 6.6.1", "values": {"formation energy": -3.512}}], "meta-GGAs": [{"method": "LAK", "program": "VASP 6.6.1", "values": {"formation energy": -3.567}, "notes_on_the_results": {"notes": ["Its formation energy is from double hcp La (space group P6_3/mmc, antiferromagnetic in LAK, unlike the real metal), hcp Mg (space group P6_3/mmc), ω-Ti (space group P6/mmm, ferrimagnetic in LAK, unlike the real metal; LAK puts this form 16 meV per atom lower than hcp Ti) and O₂ molecules."]}}, {"method": "MS2", "program": "VASP 6.6.1", "values": {"formation energy": -3.397}}, {"method": "revTPSS", "program": "VASP 6.6.1", "notes": ["In our tests this functional took one or more elements, which it isn't run on, to energies that seem too low by over 0.1 eV per atom. A compound could do the same."], "values": {"formation energy": -3.337}}, {"method": "r²SCAN", "program": "our DFT code", "values": {"formation energy": -3.567, "cohesive energy": 6.7}, "vCPU_hours": 0.21, "longest_run": "Our DFT code, r²SCAN relaxation (20 atoms, 36 k-points, 7 steps): 77 s on 4 vCPUs (Intel Xeon 6975P-C)", "notes_on_the_results": {"notes": ["Its formation energy is from double hcp La (space group P6_3/mmc), hcp Mg (space group P6_3/mmc), ω-Ti (space group P6/mmm, lower in r²SCAN than its usual form) and O₂ molecules."]}}, {"method": "r²SCAN", "program": "VASP 6.6.1", "values": {"formation energy": -3.585, "cohesive energy": 6.69}, "notes_on_the_results": {"notes": ["Its formation energy is from double hcp La (space group P6_3/mmc), hcp Mg (space group P6_3/mmc), ω-Ti (space group P6/mmm, lower in r²SCAN than its usual form) and O₂ molecules."]}}, {"method": "r²SCAN", "program": "ABINIT 10.8.3", "notes": ["With this program's PAW files, the formation energies of some oxides, nitrides and fluorides lay 0.04 to 0.07 eV per atom from another program's in tests."], "values": {"formation energy": -3.545}, "notes_on_the_results": {"notes": ["Its formation energy is from double hcp La (space group P6_3/mmc), hcp Mg (space group P6_3/mmc), ω-Ti (space group P6/mmm, lower in r²SCAN than its usual form) and O₂ molecules."]}}, {"method": "r²SCAN+D3", "program": "our DFT code", "values": {"formation energy": -3.616}, "vCPU_hours": 0.22, "longest_run": "Our DFT code, r²SCAN+D3 single point (20 atoms, 36 k-points, spin-polarised): 60 s on 4 vCPUs (Intel Xeon)"}, {"method": "r²SCAN+D4", "program": "our DFT code", "values": {"formation energy": -3.628}, "vCPU_hours": 0.23, "longest_run": "Our DFT code, r²SCAN+D4 single point (20 atoms, 36 k-points, spin-polarised): 67 s on 4 vCPUs (Intel Xeon)"}, {"method": "r²SCAN+rVV10", "program": "our DFT code", "values": {"formation energy": -3.634, "cohesive energy": 6.86}, "vCPU_hours": 0.42, "longest_run": "Our DFT code, r²SCAN+rVV10 relaxation (20 atoms, 36 k-points, 6 steps): 34 s on 16 vCPUs (AMD EPYC)", "notes_on_the_results": {"notes": ["Its formation energy is from double hcp La (space group P6_3/mmc), hcp Mg (space group P6_3/mmc), ω-Ti (space group P6/mmm, lower in r²SCAN+rVV10 than its usual form) and O₂ molecules."]}}, {"method": "SCAN", "program": "VASP 6.6.1", "values": {"formation energy": -3.618}, "notes_on_the_results": {"notes": ["Its formation energy is from double hcp La (space group P6_3/mmc), hcp Mg (space group P6_3/mmc), ω-Ti (space group P6/mmm, ferrimagnetic in SCAN, unlike the real metal; SCAN puts this form 27 meV per atom lower than hcp Ti) and O₂ molecules."]}}], "hybrid functionals": [{"method": "B3LYP", "program": "our DFT code", "values": {}, "vCPU_hours": 1.9, "longest_run": "Our DFT code, B3LYP relaxation (20 atoms, 18 k-points, 6 steps): 4.9 min on 16 vCPUs (Intel Xeon)"}, {"method": "HSE06", "program": "our DFT code", "values": {"formation energy": -3.398}, "vCPU_hours": 1.4, "longest_run": "Our DFT code, HSE06 relaxation (20 atoms, 18 k-points, 7 steps): 3.0 min on 16 vCPUs (AMD EPYC)", "notes_on_the_results": {"notes": ["Its formation energy is from double hcp La (space group P6_3/mmc), hcp Mg (space group P6_3/mmc), ω-Ti (space group P6/mmm, ferrimagnetic in the lowest state that our search found in HSE06, unlike the real metal; HSE06 puts this form 38 meV per atom lower than hcp Ti) and O₂ molecules."]}}, {"method": "HSE06", "program": "VASP 6.6.1", "values": {"formation energy": -3.408}, "notes_on_the_results": {"notes": ["Its formation energy is from double hcp La (space group P6_3/mmc), hcp Mg (space group P6_3/mmc), ω-Ti (space group P6/mmm, antiferromagnetic in the lowest state that our search found in HSE06, unlike the real metal; HSE06 puts this form 54 meV per atom lower than hcp Ti) and O₂ molecules."]}}, {"method": "HSE06+D3", "program": "our DFT code", "values": {"formation energy": -3.509}, "vCPU_hours": 2.4, "longest_run": "Our DFT code, HSE06+D3 relaxation (20 atoms, 18 k-points, 6 steps): 5.3 min on 16 vCPUs (Intel Xeon)", "notes_on_the_results": {"notes": ["Its formation energy is from double hcp La (space group P6_3/mmc), hcp Mg (space group P6_3/mmc), ω-Ti (space group P6/mmm, ferrimagnetic in the lowest state that our search found in HSE06+D3, unlike the real metal; HSE06+D3 puts this form 37 meV per atom lower than hcp Ti) and O₂ molecules."]}}, {"method": "HSEsol", "program": "our DFT code", "values": {"formation energy": -3.499}, "vCPU_hours": 1.9, "longest_run": "Our DFT code, HSEsol relaxation (20 atoms, 18 k-points, 6 steps): 4.9 min on 16 vCPUs (AMD EPYC)", "notes_on_the_results": {"notes": ["Its formation energy is from double hcp La (space group P6_3/mmc), hcp Mg (space group P6_3/mmc), ω-Ti (space group P6/mmm, ferrimagnetic in the lowest state that our search found in HSEsol, unlike the real metal; HSEsol puts this form 27 meV per atom lower than hcp Ti) and O₂ molecules."]}}, {"method": "PBE0", "program": "our DFT code", "values": {}, "vCPU_hours": 2.1, "longest_run": "Our DFT code, PBE0 single point with band energies (20 atoms, 24 k-points, bands at 3 k-points): 3.9 min on 16 vCPUs (AMD EPYC)"}, {"method": "r²SCAN0", "program": "our DFT code", "values": {}, "vCPU_hours": 1.6, "longest_run": "Our DFT code, r²SCAN0 relaxation (20 atoms, 18 k-points, 7 steps): 3.0 min on 16 vCPUs (AMD EPYC)"}, {"method": "r²SCANh", "program": "our DFT code", "values": {}, "vCPU_hours": 1.6, "longest_run": "Our DFT code, r²SCANh relaxation (20 atoms, 18 k-points, 6 steps): 2.7 min on 16 vCPUs (AMD EPYC)"}]}, "without_a_value": [{"methods": ["AM05 in VASP"], "why": "It ran, and gave no value of this that we count. Its report says: Elemental O couldn't be calculated in AM05, so there is no formation energy."}, {"methods": ["r²SCAN-L in VASP"], "why": "Our set-up doesn't run it."}, {"methods": ["OFR2 in VASP"], "why": "Our set-up doesn't run it."}]}